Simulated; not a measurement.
{"formula": "Pt2B", "space_group": "P6_3/mmc", "property": "relaxed structure and ground state", "method": {"name": "AM05", "program": "VASP 6.6.1", "in_general": "The crystal is relaxed with density functional theory in VASP, a plane-wave PAW code, using AM05, a GGA functional, with spin. DFT starts from a learned potential's guess (PET-MAD or PET-OMat) where that lies near the starting structure, and from the starting structure too where the guess goes far. A few collinear magnetic orders are tried wherever a moment survives, and the relaxation keeps the starting symmetry unless such an order lowers it. All this is at 0 K, for perfectly ordered crystals, without zero-point energy, spin–orbit coupling, a Hubbard U or long-range dispersion forces. VASP gives the energies, forces and stresses, and our own optimiser moves the atoms and the cell, with the stress corrected for the finite cutoff."}, "structure": {"cell": {"a": 2.891, "c": 10.331}, "sites": [["Pt", "4f", "1/3", "2/3", 0.6153], ["B", "2c", "1/3", "2/3", 0.25]], "relaxed_in": "AM05", "starting_structure": "a calculated one from the Materials Project", "before_relaxation": {"space_group": "P6_3/mmc", "cell": {"a": 2.928, "c": 10.357}, "sites": [["Pt", "4f", "1/3", "2/3", 0.6162], ["B", "2c", "1/3", "2/3", 0.25]]}}, "values": {"volume_Å3_per_atom": 12.46, "density_g_per_cm3": 17.81, "formation_energy_eV_per_atom": -0.206, "band_gap_eV": 0.0, "magnetic_order": "none"}, "notes_on_the_results": {"notes": ["Relaxed Pt₂B: space group P6_3/mmc, 6 atoms in the primitive cell, 12.46 Å³ per atom, 17.81 g/cm³", "Neighbours: Pt has 3 B at 2.17 Å and 10 Pt (1 at 2.78, 6 at 2.89 and 3 at 2.91 Å). B has 6 Pt at 2.17 Å [BPt₆ trigonal prism].", "Formation energy: −0.206 eV per atom, from fcc Pt (space group Fm-3m) and α-rhombohedral B (space group R-3m).", "Magnetism: no moments. No lower state came from starting with parallel spins.", "Band gap (AM05): none, so it is a metal. The density of states at the Fermi level, averaged over about 0.1 eV, is 0.64 per eV per atom."], "on_the_method": {"caveats": ["This is the hexagonal structure that was first published. A later study finds Pt₂B to be monoclinic."]}}, "run_times": {"this_calculation": ["VASP, AM05 single point, 4 runs (6 atoms): from 12 s (363 k-points, light settings) to 31 s (784 k-points) on 16 vCPUs, summing to 84 s.", "The learned potential PET-OMat, finite-difference Hessian to precondition DFT's relaxation, 2 runs (6 atoms): 10 to 12 s each on 4 vCPUs (AMD EPYC).", "VASP, AM05 relaxation, 2 runs (6 atoms, 4 steps): 67 s (300 k-points) and 74 s (784 k-points) on 16 vCPUs.", "VASP, AM05 single point with band energies (6 atoms, 784 k-points, bands at 125 k-points): 39 s on 16 vCPUs (Intel Xeon).", "Together these used 72 vCPU-minutes."]}}